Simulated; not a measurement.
{"formula": "Cs2KPuBr5", "space_group": "Cmc2_1", "property": "relaxed structure and formation energy", "method": {"name": "r²SCAN+U (U = 1 eV on Pu)", "program": "dft", "known_error": "On 18 oxides and halides of Np and Pu in our tests, each left out of the fit of its elements' energies, it missed measured formation enthalpies by 0.04 eV per atom on average, but, partly against estimated enthalpies, it put some halides 0.05 to 0.27 too low."}, "notes": ["The values with spin–orbit coupling rest on a further run, with no atom moved and the spins started along c. All the others leave it out.", "The hull is built from a list of measured and predicted phases of these elements, in the same method. Most of those were relaxed by a learned potential and then loosely by DFT, which in a few left the potential's cell as it was.", "The energies of the metals with a U, and of O₂, F₂ and Cl₂, each have a shift that is fitted to measured formation enthalpies.", "The density takes Pu's mass number as 244.", "A label such as Cs1 counts that element's sites, in the structure's order.", "The formation energy is relative to bcc Cs, bcc K, Pu's fitted energy and solid Br₂.", "Our list of phases has no other structure of this formula, so none was compared.", "In our tests, r²SCAN+U put plutonium's dihalides, Pu₂Cl₅ and Pu₂Br₅ 40 to 110 meV per atom below mixtures of the metal and the trihalide. That is doubtful, since a study of the phase diagram of Pu and PuCl₃ found no lower chloride (Los Alamos report LADC-5728).", "The moments on plutonium are the spins alone, without the orbital moment, which opposes the spin and is usually as large or larger. The real moments on plutonium, and their order, may be quite different, or they may vanish. With five 5f electrons plutonium's real moment is about 1 μB at most, and with six it is zero, so a larger spin here doesn't mean a larger real moment.", "Plutonium has no stable isotope, so this crystal is radioactive.", "Its two gaps alone don't show whether spin–orbit coupling has inverted the bands.", "The formation energy isn't corrected for spin–orbit coupling.", "In our tests on NpO₂ and PuO₂, the gap in r²SCAN+U was 0.9 to 1.4 eV too narrow (against the measured gaps in McCleskey et al., J. Appl. Phys. 113, 013515, 2013).", "With spin–orbit coupling a gap in r²SCAN+U is usually too narrow, unless the bands are inverted, so it needn't be nearer the real one than the gap without.", "r²SCAN+U can choose the wrong magnetic order, or give one to a crystal that really has none."], "caution": "Some of these results are doubtful; see the notes after them.", "structure": {"cell": {"a": 4.694, "b": 20.189, "c": 16.172}, "sites": [["Cs", "4a", 0, 0.0879, 0], ["Cs", "4a", 0, 0.1402, 0.3691], ["K", "4a", 0, 0.4642, 0.2075], ["Pu", "4a", 0, 0.2233, 0.6393], ["Br", "4a", 0, 0.0793, 0.5904], ["Br", "4a", 0, 0.2651, 0.0141], ["Br", "4a", 0, 0.302, 0.2588], ["Br", "4a", 0, 0.371, 0.6738], ["Br", "4a", 0, 0.4928, 0.8909]], "relaxed_in": "r²SCAN+U (U = 1 eV on Pu)", "before_relaxation": {"source": "a calculated one from the Alexandria database", "space_group": "Cmc2_1", "cell": {"a": 4.68, "b": 20.256, "c": 16.656}, "sites": [["Cs", "4a", 0, 0.0825, 0], ["Cs", "4a", 0, 0.1414, 0.366], ["K", "4a", 0, 0.4599, 0.2062], ["Pu", "4a", 0, 0.2278, 0.6309], ["Br", "4a", 0, 0.0839, 0.5888], ["Br", "4a", 0, 0.2597, 0.0114], ["Br", "4a", 0, 0.2963, 0.2452], ["Br", "4a", 0, 0.3735, 0.6675], ["Br", "4a", 0, 0.493, 0.8843]]}}, "values": {"formation_energy_eV_per_atom": -1.952, "energy_above_hull_meV_per_atom": 32, "band_gap_eV": 0.43, "gap_is_direct": true, "least_direct_gap_eV": 0.43, "density_g_per_cm3": 4.11, "volume_Å3_per_atom": 42.57, "magnetic_order": "ferromagnetic", "kind_of_order_is_decided_in_this_method": false, "net_moment_μB_per_formula_unit": 6.0, "band_gap_with_spin_orbit_eV": 0.08, "dimensions_of_bonding": 3, "is_polar": true, "nearest_neighbours_Å": {"Pu–Br": 3.01, "K–Br": 3.09, "Cs–Br": 3.51}, "neighbours": {"Cs1": "6 Br at 3.51 to 3.76 Å", "Cs2": "8 Br at 3.58 to 3.94 Å", "K": "5 Br at 3.09 to 3.38 Å [distorted KBr₅ trigonal bipyramid]", "Pu": "6 Br at 3.01 to 3.11 Å [PuBr₆ octahedron, angles 81 to 99°]", "Br1": "1 Pu at 3.01 Å, 2 K at 3.14 Å and 2 Cs at 3.68 and 3.78 Å", "Br2": "2 Pu at 3.11 Å (98° apart) and 3 Cs (1 at 3.59 and 2 at 3.83 Å)", "Br3": "2 Pu at 3.08 Å, 1 K at 3.38 Å and 1 Cs at 3.72 Å", "Br4": "1 Pu at 3.03 Å, 1 K at 3.37 Å and 4 Cs (2 at 3.76 and 2 at 3.94 Å)", "Br5": "1 K at 3.09 Å and 4 Cs (2 at 3.51 and 2 at 3.58 Å)"}, "lowest_mixture_of_other_formulas": [{"formula": "Cs3PuBr6", "space_group": "P2_1/c", "share_of_atoms": 0.741, "formation_energy_eV_per_atom": -2.081, "structure_is_by_analogy": true}, {"formula": "KBr", "space_group": "Fm-3m", "share_of_atoms": 0.222, "formation_energy_eV_per_atom": -1.988, "structure_is_from": "the Materials Project"}, {"formula": "Pu", "share_of_atoms": 0.037}], "energy_above_that_mixture_meV_per_atom": 32}, "notes_on_the_results": {"notes": ["DFT reaches this structure both by itself and after a learned potential has taken the relaxation's first steps. No distortion of lower symmetry was looked for, except any that an order of spins or orbitals brings, so the crystal may be unstable against one.", "Through its 6 Br, Pu shares edges with 2 Pu. That count leaves out Cs and K.", "The lowest calculated mixture of competing phases rests on the fitted energy of Pu, with which that metal's compounds can be off by 1 eV for each of its atoms. Alloys and other metal-rich compounds of Pu are left out in r²SCAN+U, and one of them might lower the mixture.", "The magnetic order is undecided, since the lowest states are too close to rank with confidence.", "The gap depends on the order: in r²SCAN+U and on the same k-points, another state, with opposed spins and no net moment, has a gap that is 0.08 eV wider.", "Occupations of the f shells' natural orbitals, out of 1 for each spin, with U = 1 eV on Pu: Pu, majority 1.00 × 2, 0.99 × 3, 0.98, 0.02 and minority 0.02, 0.01 × 5, 0.00. These 5f orbitals are found without spin–orbit coupling, which would mix them, so the real states are combinations of them.", "The electrons with a U may settle in several states, and this is the lowest that a search found in this cell.", "The band gap is direct, at Γ. Both edges of the gap belong to the majority spin."]}, "run_times": {"relaxation_and_ground_state": ["The learned potential PET-OMat, first guess at the structure, which DFT may not use (18 atoms): 11 s on 4 vCPUs (Intel Xeon).", "r²SCAN+U single point, 12 runs (spin-polarised): from 32 s (18 atoms, 20 k-points, light settings) to 4.7 min (18 atoms, 20 k-points) on 16 vCPUs (Intel Xeon), summing to 29 min.", "r²SCAN+U single point, 7 runs (18 atoms, spin-polarised): from 97 s (10 k-points, light settings) to 4.5 min (20 k-points) on 4 vCPUs (Intel Xeon), summing to 19 min.", "r²SCAN+U single point (72 atoms, 24 k-points, spin-polarised, light settings): 6.0 min on 32 vCPUs (Intel Xeon).", "r²SCAN+U search for the lowest filling of the orbitals, 3 runs (18 atoms, 5 k-points, spin-polarised, light settings): 80 s to 7.7 min each on 4 vCPUs (Intel Xeon), summing to 16 min.", "r²SCAN+U relaxation, 5 runs (18 atoms, spin-polarised): from 2.0 min (81 k-points, 2 steps) to 28 min (40 k-points, 15 steps) on 16 vCPUs, summing to 51 min.", "r²SCAN+U single point with band energies, 3 runs (18 atoms, spin-polarised): from 95 s (20 k-points, bands at 9 k-points) to 3.8 min (81 k-points, bands at 66 k-points) on 16 vCPUs (Intel Xeon), summing to 7.9 min.", "r²SCAN+U+SOC single point with band energies, 2 runs (18 atoms, 20 k-points): 19 min (bands at 9 k-points) and 65 min (with a search for the band edges over many further k-points) on 16 vCPUs (Intel Xeon).", "Together these used 52 vCPU-hours."]}}